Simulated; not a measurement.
{"material": "amorphous SiO₂/largely crystalline HfO₂ with an oxide layer of 75% Dy and 25% Cs", "family": "dipole layers between amorphous silica and largely crystalline hafnia", "design": {"dopant": "Dy", "codopant": "Cs", "share": 25}, "added_cations_1e14_per_cm2": {"Cs": 1.81, "Dy": 5.44}, "method": "Learned potentials made this structure. NEP89 quenched the two films, and PET-MAD relaxed them, and then, with every mass set to 25 u, melted the middle of the stack at 5000 K, held it at 3200 K for 4.5 ps, cooled it to 1400 K in 9 ps and then to 100 K, and relaxed it. r²SCAN in our DFT code at 500 eV (PAW, Γ point, dipole correction) then relaxed it for up to 12 steps, towards 0.12 eV/Å. Atoms tagged 0 stayed where the potentials put them, and those tagged 2 moved as one body. The undoped stacks' and crystalline oxides' values were calculated beforehand in our DFT code, with the same PAW files. A threshold shift is the vacuum step of a blank, which is the same stack with a layer of HfO₂, less this stack's. The learned potential is poor for open 4f shells, so it melted Y in place of Dy, and only the DFT relaxation tells the two apart. There Dy is trivalent, with its 4f electrons held in the core, so their levels are left out of the gap.", "check_against_measurements": "This method missed its check: for six elements, differences between mean shifts were 0.32 V off, where 0.25 was allowed and predicting no change gives 0.44. That supports a large change's direction, and not its size. The other quantities are unchecked. No measured shift was compared for Cs. Measured with Dy alone, in other stacks: about −0.25 V from a 1 nm cap, of which an unknown share reached the interface (Van Elshocht et al., Journal of Vacuum Science and Technology B 27, 209, 2009).", "limits": "There is no silicon channel, gate metal or fixed charge, and the layer was put at the interface by hand. The potentials have no explicit long-range electrostatics. PET-MAD's energies favour large dipoles more than r²SCAN's do, so it probably exaggerates differences between layers. The slab's free faces can set its gap. The melt's height is fixed by an assumed volume for each oxide, which the added thickness mostly repeats.", "note": "This is one small glass. Its step scatters from glass to glass by 0.6 to 1.2 V, depending on the layer, so only the mean of many is a prediction. A state's shares are as our DFT code divides it among the atoms, and another division would give other shares.", "caution": "Some of these results are doubtful; see the notes after them.", "zero_of_the_shifts": "The blank only adds HfO₂ to HfO₂, which should shift nothing, yet its vacuum step lies 0.26 ± 0.05 V from that of the stack with no layer, for an unknown cause. So the zero of these shifts is unsure by about that much, and those from the blank were mostly more negative than the measured ones.", "threshold_shift_of_all_cells_V": {"mean": -0.76, "standard_error": 0.079, "cells": 125, "mean_from_the_stack_with_no_layer": -0.489}, "r2SCAN": {"vacuum_step_hafnia_less_silica_eV": -0.739, "slab_gap_eV": 3.071, "highest_filled_state_shares": {"O": 0.94, "Si": 0.04, "Hf": 0.0, "Cs": 0.02, "Dy": 0.0}, "lowest_empty_state_shares": {"O": 0.52, "Si": 0.01, "Hf": 0.37, "Cs": 0.0, "Dy": 0.09}, "threshold_shift_V": -0.936, "largest_force_left_eV_per_angstrom": 0.086, "dopants": {"Cs": {"effective_coordination_number": 7.39, "oxygen_bond_angstrom": 3.101, "share_of_its_oxygens_on_Si": 1.0, "share_of_its_oxygens_on_Hf": 0.25}, "Dy": {"effective_coordination_number": 5.28, "oxygen_bond_angstrom": 2.263, "share_of_its_oxygens_on_Si": 0.44, "share_of_its_oxygens_on_Hf": 0.67}}, "Si_O_Si_bridges": 37, "oxygens_on_one_Si": 22, "O_O_bonds": 0}, "structure_from_the_learned_potentials": {"cell_angstrom": [10.5, 10.5, 30.0], "elements": "O O O Si O O O Si Si Si O O O O Si O O O O O O O O O O Si Si O O O Si Si O Si O O Si O O O Si Si Si O Si O O Si O O O O O O O O Si O Si O O Si Si O Si O Si Si O Si O O O Hf O O Hf O O Hf O O O Hf O O Hf Hf Hf O O Hf Hf O O O Hf Hf O O O O O O O Hf O Hf Hf Hf O O O O O O O Hf O O Hf O O Hf O Hf O O O Hf Hf O Hf O O O O O O O O Hf Hf O O Cs Dy O O Dy O Dy O O O O O Dy O Dy Cs Dy", "tags": "100111011010110110000010100110101110001000001010011100100010110000110111221221111112122221112211212222122111121212221111221121111111212112222121111111111111111111", "positions_angstrom": [[6.588, 5.453, 12.261], [8.244, 7.063, 5.385], [1.873, 1.411, 7.204], [8.736, 0.874, 14.727], [6.511, 2.564, 12.162], [2.396, 6.244, 10.399], [1.326, 9.439, 7.473], [6.1, 5.669, 10.724], [9.813, 2.647, 9.817], [7.905, 9.722, 8.68], [3.441, 1.614, 16.094], [9.821, 8.393, 6.663], [5.73, 7.252, 10.647], [8.191, 9.957, 15.32], [4.308, 3.884, 6.593], [8.338, 0.961, 13.15], [5.199, 4.359, 10.424], [9.495, 9.501, 9.01], [7.973, 9.884, 5.469], [5.726, 4.216, 5.87], [7.394, 2.097, 5.737], [3.8, 10.243, 7.698], [5.579, 2.866, 14.543], [7.485, 3.846, 7.786], [7.389, 5.641, 9.705], [7.238, 3.66, 6.174], [0.405, 1.994, 6.953], [0.562, 2.479, 10.804], [2.03, 2.355, 12.928], [1.698, 5.361, 7.94], [3.448, 6.353, 14.636], [2.68, 9.256, 8.321], [2.912, 3.538, 10.671], [1.869, 6.215, 11.95], [8.625, 1.824, 10.574], [7.784, 0.582, 7.799], [1.443, 4.853, 6.409], [3.001, 4.612, 5.899], [6.381, 8.941, 12.589], [8.394, 4.509, 5.395], [8.338, 4.94, 8.644], [3.43, 1.327, 7.594], [1.965, 6.646, 8.879], [0.536, 7.417, 8.936], [6.9, 8.334, 11.181], [4.382, 4.26, 8.197], [9.425, 4.241, 9.693], [0.031, 8.687, 8.066], [7.431, 8.528, 7.642], [2.393, 9.658, 9.831], [3.09, 6.368, 13.022], [8.329, 7.639, 11.383], [0.649, 3.451, 6.317], [0.347, 5.81, 5.606], [7.039, 9.564, 10.044], [4.195, 2.248, 6.506], [9.213, 5.822, 5.921], [9.158, 5.789, 7.548], [1.684, 3.263, 11.65], [9.852, 1.128, 6.073], [8.723, 3.522, 12.715], [8.042, 2.16, 12.064], [8.248, 0.815, 6.246], [3.086, 7.684, 8.26], [8.273, 8.459, 6.226], [10.147, 2.132, 8.349], [8.314, 5.769, 15.629], [4.096, 3.481, 9.585], [3.798, 1.894, 9.066], [3.646, 10.477, 15.743], [0.585, 7.105, 12.213], [1.122, 4.712, 12.116], [9.199, 1.07, 22.339], [5.276, 9.907, 23.04], [3.724, 6.265, 17.791], [4.002, 2.764, 24.238], [5.475, 6.228, 22.727], [9.638, 7.929, 21.77], [7.052, 5.787, 18.969], [0.933, 4.412, 20.063], [5.345, 0.977, 18.183], [4.874, 3.529, 17.47], [1.304, 6.09, 18.354], [2.895, 7.79, 23.984], [8.135, 2.019, 15.788], [1.107, 4.44, 22.545], [5.369, 2.694, 22.697], [7.829, 1.028, 23.876], [0.438, 6.436, 22.527], [2.221, 7.062, 15.48], [0.931, 3.155, 15.884], [4.485, 9.716, 18.95], [2.655, 4.443, 23.847], [3.456, 9.745, 24.433], [8.856, 3.804, 21.98], [7.316, 6.923, 21.679], [0.037, 2.638, 22.804], [0.947, 1.137, 19.363], [6.074, 8.176, 23.529], [6.924, 6.015, 24.225], [3.861, 4.347, 22.202], [6.39, 4.413, 22.32], [3.021, 4.219, 19.451], [8.789, 9.548, 23.838], [1.201, 8.385, 23.075], [6.895, 4.065, 13.608], [5.919, 3.02, 20.348], [1.64, 1.722, 14.736], [7.718, 4.301, 20.214], [8.05, 7.649, 23.399], [10.107, 0.976, 17.825], [9.198, 2.697, 24.357], [2.569, 10.358, 14.569], [1.524, 2.773, 24.41], [1.626, 6.199, 24.288], [1.179, 0.781, 22.869], [5.583, 9.32, 20.574], [6.711, 7.686, 19.867], [8.436, 3.222, 18.757], [0.361, 8.535, 17.594], [10.286, 9.878, 22.276], [3.929, 7.817, 22.326], [0.309, 9.993, 20.298], [4.436, 2.598, 19.201], [6.213, 0.084, 24.615], [2.174, 7.762, 17.315], [10.354, 0.875, 14.773], [5.131, 6.379, 20.562], [6.938, 4.812, 15.609], [3.362, 6.368, 19.837], [9.619, 3.035, 17.154], [9.708, 5.424, 20.186], [7.961, 4.341, 23.723], [2.966, 1.038, 19.301], [6.492, 0.966, 22.311], [1.597, 6.34, 20.858], [0.777, 3.27, 18.394], [6.723, 2.78, 24.206], [9.354, 6.073, 23.735], [3.879, 0.968, 22.362], [4.08, 6.056, 24.246], [5.567, 2.033, 16.226], [2.754, 1.164, 24.008], [0.652, 2.506, 20.783], [3.561, 4.872, 15.251], [4.258, 0.295, 11.632], [5.753, 6.053, 17.058], [5.256, 10.466, 15.436], [8.414, 8.475, 19.09], [10.34, 7.533, 19.574], [4.85, 7.148, 15.02], [9.049, 9.583, 17.348], [3.325, 9.514, 17.008], [5.649, 8.25, 18.156], [7.71, 7.215, 16.143], [9.356, 4.961, 16.557], [8.633, 5.809, 14.054], [2.427, 4.444, 17.049], [2.944, 8.307, 19.264], [9.31, 5.865, 12.015], [0.284, 9.848, 11.732], [6.458, 8.637, 14.654]]}, "structure_after_r2SCAN": {"cell_angstrom": [10.5, 10.5, 30.0], "elements": "O O O Si O O O Si Si Si O O O O Si O O O O O O O O O O Si Si O O O Si Si O Si O O Si O O O Si Si Si O Si O O Si O O O O O O O O Si O Si O O Si Si O Si O Si Si O Si O O O Hf O O Hf O O Hf O O O Hf O O Hf Hf Hf O O Hf Hf O O O Hf Hf O O O O O O O Hf O Hf Hf Hf O O O O O O O Hf O O Hf O O Hf O Hf O O O Hf Hf O Hf O O O O O O O O Hf Hf O O Cs Dy O O Dy O Dy O O O O O Dy O Dy Cs Dy", "tags": "100111011010110110000010100110101110001000001010011100100010110000110111221221111112122221112211212222122111121212221111221121111111212112222121111111111111111111", "positions_angstrom": [[6.635, 5.433, 12.218], [8.244, 7.063, 5.385], [1.873, 1.411, 7.204], [8.703, 0.813, 14.605], [6.498, 2.523, 12.064], [2.387, 6.219, 10.378], [1.326, 9.439, 7.473], [6.104, 5.671, 10.701], [9.803, 2.639, 9.807], [7.905, 9.722, 8.68], [3.385, 1.532, 15.936], [9.821, 8.393, 6.663], [5.713, 7.244, 10.625], [8.137, 9.926, 15.239], [4.308, 3.884, 6.593], [8.294, 0.865, 13.032], [5.205, 4.359, 10.416], [9.495, 9.501, 9.01], [7.973, 9.884, 5.469], [5.726, 4.216, 5.87], [7.394, 2.097, 5.737], [3.8, 10.243, 7.698], [5.529, 2.846, 14.419], [7.485, 3.846, 7.786], [7.384, 5.665, 9.675], [7.238, 3.66, 6.174], [0.405, 1.994, 6.953], [0.555, 2.467, 10.782], [2.063, 2.316, 12.86], [1.698, 5.361, 7.94], [3.449, 6.302, 14.53], [2.68, 9.256, 8.321], [2.911, 3.551, 10.646], [1.848, 6.188, 11.917], [8.616, 1.777, 10.5], [7.784, 0.582, 7.799], [1.443, 4.853, 6.409], [3.001, 4.612, 5.899], [6.351, 8.928, 12.546], [8.394, 4.509, 5.395], [8.338, 4.94, 8.644], [3.43, 1.327, 7.594], [1.965, 6.646, 8.879], [0.536, 7.417, 8.936], [6.889, 8.326, 11.153], [4.382, 4.26, 8.197], [9.405, 4.236, 9.706], [0.031, 8.687, 8.066], [7.431, 8.528, 7.642], [2.389, 9.654, 9.827], [3.114, 6.348, 12.921], [8.316, 7.63, 11.345], [0.649, 3.451, 6.317], [0.347, 5.81, 5.606], [7.024, 9.565, 10.029], [4.195, 2.248, 6.506], [9.213, 5.822, 5.921], [9.158, 5.789, 7.548], [1.686, 3.246, 11.614], [9.852, 1.128, 6.073], [8.723, 3.43, 12.654], [8.02, 2.093, 11.984], [8.248, 0.815, 6.246], [3.086, 7.684, 8.26], [8.273, 8.459, 6.226], [10.147, 2.132, 8.349], [8.312, 5.719, 15.546], [4.105, 3.476, 9.579], [3.798, 1.894, 9.066], [3.603, 10.403, 15.572], [0.563, 7.068, 12.19], [1.115, 4.683, 12.093], [9.165, 0.994, 22.144], [5.241, 9.831, 22.845], [3.681, 6.214, 17.643], [3.967, 2.688, 24.043], [5.44, 6.152, 22.533], [9.61, 7.854, 21.579], [7.018, 5.721, 18.78], [0.89, 4.341, 19.883], [5.306, 0.925, 18.019], [4.791, 3.468, 17.3], [1.263, 6.03, 18.179], [2.861, 7.714, 23.789], [8.108, 2.006, 15.604], [1.073, 4.364, 22.35], [5.334, 2.618, 22.502], [7.794, 0.952, 23.681], [0.403, 6.361, 22.332], [2.194, 6.986, 15.343], [0.901, 3.108, 15.718], [4.451, 9.653, 18.782], [2.62, 4.367, 23.652], [3.422, 9.669, 24.238], [8.828, 3.733, 21.785], [7.288, 6.85, 21.478], [0.002, 2.563, 22.61], [0.913, 1.077, 19.182], [6.04, 8.1, 23.334], [6.889, 5.939, 24.03], [3.827, 4.272, 22.007], [6.355, 4.337, 22.126], [2.972, 4.165, 19.281], [8.755, 9.473, 23.643], [1.166, 8.309, 22.88], [6.905, 4.004, 13.539], [5.878, 2.95, 20.156], [1.6, 1.649, 14.626], [7.685, 4.253, 20.037], [8.016, 7.573, 23.204], [10.078, 0.926, 17.644], [9.163, 2.622, 24.162], [2.526, 10.268, 14.402], [1.49, 2.697, 24.215], [1.591, 6.123, 24.094], [1.145, 0.706, 22.674], [5.548, 9.253, 20.397], [6.676, 7.62, 19.68], [8.419, 3.167, 18.592], [0.333, 8.475, 17.428], [10.252, 9.802, 22.081], [3.894, 7.742, 22.131], [0.258, 9.934, 20.1], [4.38, 2.538, 19.033], [6.178, 0.009, 24.42], [2.145, 7.707, 17.164], [10.318, 0.797, 14.642], [5.111, 6.304, 20.368], [6.947, 4.747, 15.53], [3.33, 6.306, 19.686], [9.599, 2.979, 16.987], [9.671, 5.364, 20.004], [7.927, 4.265, 23.528], [2.926, 0.966, 19.123], [6.458, 0.89, 22.116], [1.557, 6.27, 20.673], [0.759, 3.193, 18.219], [6.688, 2.704, 24.011], [9.319, 5.998, 23.54], [3.844, 0.892, 22.167], [4.046, 5.98, 24.052], [5.511, 1.974, 16.076], [2.72, 1.088, 23.813], [0.61, 2.434, 20.595], [3.568, 4.817, 15.116], [4.26, 0.287, 11.622], [5.708, 5.998, 16.913], [5.212, 10.412, 15.268], [8.386, 8.388, 18.939], [10.321, 7.464, 19.399], [4.835, 7.101, 14.93], [9.03, 9.534, 17.233], [3.29, 9.453, 16.843], [5.616, 8.2, 17.967], [7.692, 7.164, 16.021], [9.373, 4.929, 16.463], [8.649, 5.716, 13.975], [2.392, 4.406, 16.901], [2.914, 8.252, 19.104], [9.29, 5.834, 11.949], [0.305, 9.8, 11.729], [6.436, 8.587, 14.596]]}, "notes_on_the_results": {"known_limit": "Where our DFT code holds a lanthanide's 4f shell in the core, it uses pslibrary's PAW files with an added f projector. That projector was set by agreement with VASP, so a repeat in VASP isn't wholly independent. "}, "run_times": ["melt and quench of 2 cells with the learned potential PET-MAD, 64 runs (162 atoms): 1,912 to 5,877 s each on 4 vCPUs (AMD EPYC, Intel Xeon).", "r²SCAN relaxation in our DFT code, 126 runs (162 atoms): 134 to 1,678 s each on 16 vCPUs (AMD EPYC, Intel Xeon).", "HSE06 single point in our DFT code, 4 runs (162 atoms): 499 to 772 s each on 16 vCPUs (AMD EPYC)."]}